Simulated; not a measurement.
{"formula": "Cu6Au12Ge", "space_group": "R-3", "property": "relaxed structure and formation energy", "method": {"name": "r²SCAN", "program": "dft", "known_error": "On alloys and other crystals with few anions or none in our tests, it missed measured formation enthalpies by 0.05 eV per atom and volumes by 1.5% on average. Its competing phases and elements may have used any of our builds. Put on one zero, their energies agreed within 0.13 meV per atom in nine of ten, but about one magnetic run in fifty ended in another state."}, "notes": ["A learned potential took the relaxation's first steps, and DFT finished it. No distortion of lower symmetry was looked for, except any that an order of spins or orbitals brings, so the crystal may be unstable against one.", "The values with spin–orbit coupling rest on a further run, with no atom moved. All the others leave it out.", "The hull is built from a list of measured and predicted phases of these elements, in the same method. Most of those were relaxed by a learned potential and then loosely by DFT, which in a few left the potential's cell as it was.", "In our tests the cohesive energies of 22 transition metals missed by 0.4 eV per atom on average, and a compound carries its elements' errors in proportion.", "The states at the Fermi level are averaged over about 0.1 eV.", "A label such as Au1 counts that element's sites, in the structure's order.", "The formation energy is relative to fcc Cu, fcc Au and diamond Ge.", "Our list of phases has no other structure of this formula, so none was compared."], "values": {"formation_energy_eV_per_atom": 0.018, "energy_above_hull_meV_per_atom": 62, "cohesive_energy_eV_per_atom": 3.58, "band_gap_eV": 0.0, "states_at_fermi_level_per_eV_per_atom": 0.28, "unenhanced_sommerfeld_coefficient_mJ_per_K2_per_mol_of_atoms": 0.67, "density_g_per_cm3": 15.58, "volume_Å3_per_atom": 15.8, "magnetic_order": "none", "formation_energy_with_spin_orbit_eV_per_atom": 0.009, "band_gap_with_spin_orbit_eV": 0.0, "states_at_fermi_level_with_spin_orbit_per_eV_per_atom": 0.29, "dimensions_of_bonding": 3, "is_polar": false, "nearest_neighbours_Å": {"Cu–Au": 2.68, "Au–Ge": 2.88}, "neighbours": {"Cu": "9 Au at 2.68 to 3.01 Å and 3 Cu (2 at 2.76 and 1 at 2.90 Å) [cuboctahedron]", "Au1": "4 Cu at 2.68 to 3.01 Å, 7 Au at 2.76 to 2.98 Å and 1 Ge at 2.88 Å [cuboctahedron]", "Au2": "5 Cu at 2.73 to 2.82 Å, 6 Au at 2.76 to 2.98 Å and 1 Ge at 2.91 Å [cuboctahedron]", "Ge": "12 Au (6 at 2.88 and 6 at 2.91 Å) [cuboctahedron]"}, "lowest_mixture_of_other_formulas": [{"formula": "CuAu2", "space_group": "I4/mmm", "share_of_atoms": 0.947, "formation_energy_eV_per_atom": -0.046, "structure_is_from": "Alexandria"}, {"formula": "Ge", "share_of_atoms": 0.053}], "energy_above_that_mixture_meV_per_atom": 62}, "structure": {"cell": {"a": 12.307, "c": 6.868}, "sites": [["Cu", "18f", 0.0319, 0.2828, 0.3299], ["Au", "18f", 0.0025, 0.1389, 0.6614], ["Au", "18f", 0.0624, 0.5571, 0.6715], ["Ge", "3a", 0, 0, 0]], "relaxed_in": "r²SCAN", "before_relaxation": {"source": "a calculated one from the Alexandria database", "space_group": "R-3", "cell": {"a": 12.437, "c": 6.971}, "sites": [["Cu", "18f", 0.0324, 0.2824, 0.3294], ["Au", "18f", 0.0038, 0.1391, 0.6617], ["Au", "18f", 0.0628, 0.5582, 0.6713], ["Ge", "3a", 0, 0, 0]]}}, "notes_on_the_results": {"notes": ["No lower state came from starting with parallel spins."]}, "run_times": {"relaxation_and_ground_state": ["The learned potential PET-MAD, first guess at the structure, which DFT may not use (19 atoms): 12 s on 4 vCPUs (AMD EPYC).", "r²SCAN single point, 2 runs (19 atoms): 25 s (32 k-points, spin-polarised) and 33 s (5×5×5 k-mesh, light settings) on 4 vCPUs (Intel Xeon).", "r²SCAN single point, 3 runs (19 atoms): from 9 s (5×5×5 k-mesh, spin-polarised, light settings) to 32 s (320 k-points) on 16 vCPUs (Intel Xeon), summing to 58 s.", "r²SCAN relaxation, 2 runs (19 atoms): 19 s (135 k-points, 6 steps) and 44 s (320 k-points, 5 steps) on 16 vCPUs (Intel Xeon).", "r²SCAN single point with band energies (19 atoms, 175 k-points, bands at 146 k-points): 39 s on 16 vCPUs (Intel Xeon).", "r²SCAN single point with density of states (19 atoms, 80 k-points, 640-point k-mesh for the density of states): 32 s on 16 vCPUs (Intel Xeon).", "r²SCAN+SOC single point with density of states (19 atoms, 80 k-points, 640-point k-mesh for the density of states): 98 s on 16 vCPUs (Intel Xeon).", "Together these used 82 vCPU-minutes."]}}